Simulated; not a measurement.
{"formula": "Ni2TiIn", "space_group": "Fm-3m", "property": "relaxed structure and ground state", "method": {"name": "vdW-DF-cx", "program": "VASP 6.6.1", "in_general": "The crystal is relaxed with density functional theory in VASP, a plane-wave PAW code, using vdW-DF-cx, a nonlocal van der Waals functional, with spin. DFT starts from a learned potential's guess (PET-MAD or PET-OMat) where that lies near the starting structure, and from the starting structure too where the guess goes far. A few collinear magnetic orders are tried wherever a moment survives, and the relaxation keeps the starting symmetry unless such an order lowers it. All this is at 0 K, for perfectly ordered crystals, without zero-point energy, spin–orbit coupling or a Hubbard U. VASP gives the energies, forces and stresses, and our own optimiser moves the atoms and the cell, with the stress corrected for the finite cutoff."}, "structure": {"cell": {"a": 6.049}, "sites": [["Ni", "8c", 0.25, 0.25, 0.25], ["Ti", "4a", 0, 0, 0], ["In", "4b", 0.5, 0.5, 0.5]], "relaxed_in": "vdW-DF-cx", "starting_structure": "a calculated one from the Materials Project", "before_relaxation": {"space_group": "Fm-3m", "cell": {"a": 6.126}, "sites": [["Ni", "8c", 0.25, 0.25, 0.25], ["Ti", "4a", 0, 0, 0], ["In", "4b", 0.5, 0.5, 0.5]]}}, "values": {"volume_Å3_per_atom": 13.84, "density_g_per_cm3": 8.4, "formation_energy_eV_per_atom": -0.382, "band_gap_eV": 0.0, "magnetic_order": "none"}, "notes_on_the_results": {"notes": ["Relaxed Ni₂TiIn: space group Fm-3m, 4 atoms in the primitive cell, 13.84 Å³ per atom, 8.40 g/cm³", "Neighbours: Ni has 4 In at 2.62 Å, 4 Ti at 2.62 Å and 6 Ni at 3.02 Å. Ti has 8 Ni at 2.62 Å and 6 In at 3.02 Å. In has 8 Ni at 2.62 Å and 6 Ti at 3.02 Å.", "Formation energy: −0.382 eV per atom, from ferromagnetic fcc Ni (space group Fm-3m), ω-Ti (space group P6/mmm; vdW-DF-cx puts this form 14 meV per atom lower than hcp Ti) and tetragonal In (space group I4/mmm).", "Magnetism: no moments. No lower state came from starting with parallel or opposed spins.", "Band gap (vdW-DF-cx): none, so it is a metal. The density of states at the Fermi level, averaged over about 0.1 eV, is 0.92 per eV per atom."]}, "run_times": {"this_calculation": ["VASP, vdW-DF-cx single point, 13 runs (light settings): from 19 s (4 atoms, 432 k-points) to 2.9 min (8 atoms, 256 k-points, spin-polarised) on 16 vCPUs, summing to 16 min.", "The learned potential PET-OMat, finite-difference Hessian to precondition DFT's relaxation, 2 runs (4 atoms): 9 to 13 s each on 4 vCPUs.", "VASP, vdW-DF-cx relaxation, 2 runs (4 atoms): 1.9 min (7×7×7 k-mesh, 4 steps) and 3.0 min (2,000 k-points, 3 steps) on 16 vCPUs (Intel Xeon).", "VASP, vdW-DF-cx single point with band energies (4 atoms, 9×9×9 k-mesh, bands at 72 k-points): 56 s on 16 vCPUs (Intel Xeon).", "Together these used 5.9 vCPU-hours."]}}